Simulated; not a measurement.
{"title": "The resistivity that dilute W adds to Ni2Si", "method": "Plane-wave PAW DFT in our DFT code, at 570 eV with a Fermi–Dirac smearing of 0.1 eV. In a small cell of 72 sites, r²SCAN relaxed each defect from one or more shaken starts with no symmetry, and the lowest end was searched for lower electronic and magnetic states in each functional but LAK, which is run without spin, and only where r²SCAN finds no moment. A moment that gains under 0.01 eV is dropped. That form, and up to two within 0.2 eV of it, were then relaxed with their symmetry held in a large cell of 192 sites at the crystal's own lattice, which chose between them. The resistivity is that of a lone defect in the infinite metal, to all orders in the large cell's self-consistent potential (on 3×3×3 k-points), and is averaged over its equivalent sites and orientations. One at.% is one defect for each 100 of the crystal's atoms. PBEsol, RPBE and LAK take the same structure, scaled to their own volume of the crystal. It's the cold, dilute limit, with no phonons, clusters or Kondo effect, and with no spin–orbit coupling unless that is named.", "our tests": "In our r²SCAN tests on about ten symmetric defects in six good metals, a denser mesh or a smearing of 0.04 eV changed the resistivity by at most 2%, and a cell of half the size by at most 4% (or 5% for one very weak scatterer). On 28 impurities' places, about twice as many fresh starts of the same kinds found nothing lower by more than about 0.01 eV, but other kinds of start often did. The functionals' spread is no bound on the error. Where H, B, C, N, O, F, P, S, Cl or Ar stands for a host atom, it was also searched from farther off that site. That found a lower form or pair at about one site in five, as their records say. Other guests had that search only in a few roomy hosts. About 600 of the searched sites also had a wider search in VASP, which led to a still lower form or pair at about 4% of them, so some of the rest probably have one too.", "lab check": "This method passed its lab check on elemental metals. The main method differed from the measured residual resistivities of 67 solutes and vacancies, in 12 elemental metals, by 30% on average, where our limit for passing is 35%. The 6 vacancies were off by a factor of 1.6 on average (5 too high), and the 12 solutes in cobalt by a factor of 1.6 on average (11 too low). The worst was a magnetic solute, too low by a factor of 4.9 in r²SCAN, but within a quarter in three other functionals. The main method differed from 6 less certain values, among them Ru's only two, by a factor of 2.3 on average. We found no measurement for Rh, Ir or a compound.", "host": {"formula": "Ni2Si", "structure": "δ phase", "space group": "Pnma (62)", "a, b and c in r²SCAN, Å": [4.929, 3.699, 7.012]}, "defects": [{"defect": "W on the Si site", "the added resistivity in the dilute limit, in µΩ·cm per at.%, as a mean over directions": {"r²SCAN": 36.7, "PBEsol": 37.0, "RPBE": 36.7, "LAK": 36.4}, "the methods' range, as % of their mean": 2, "that resistivity along each axis, in r²SCAN": {"a": 36.0, "b": 34.3, "c": 39.9}, "that resistivity from the small cell, in r²SCAN": {"relaxed": 36.5, "with the host's atoms left on their sites": 31.0, "relaxed, with spin–orbit coupling": 36.8}, "the relaxed defect, in r²SCAN": {"nearest atoms' distances from it, Å (and those of their sites in the perfect crystal)": ["2 Ni at 2.40 (2.26)", "2 Ni at 2.41 (2.30)", "1 Ni at 2.43 (2.28)", "1 Ni at 2.43 (2.35)", "1 Ni at 2.47 (2.45)", "1 Ni at 2.53 (2.52)", "2 Ni at 2.65 (2.66)", "1 Si at 2.95 (3.03)"], "largest move of a host atom, Å": 0.15, "distance from the site's middle, Å": 0.17, "swelling of the crystal at a fixed number of sites, Å³, from the stress": 6.2, "Bader charge, e": 0.82, "host atoms' median Bader charges, e": {"Si": 0.56}}, "search": {"starts": 1}}, {"defect": "W on the Ni site 4c (number 1)", "the added resistivity in the dilute limit, in µΩ·cm per at.%, as a mean over directions": {"r²SCAN": 34.0, "PBEsol": 34.2, "RPBE": 34.5, "LAK": 34.1}, "the methods' range, as % of their mean": 1, "that resistivity along each axis, in r²SCAN": {"a": 35.3, "b": 31.1, "c": 35.5}, "that resistivity from the small cell, in r²SCAN": {"relaxed": 33.0, "with the host's atoms left on their sites": 28.8, "relaxed, with spin–orbit coupling": 33.6}, "the relaxed defect, in r²SCAN": {"nearest atoms' distances from it, Å (and those of their sites in the perfect crystal)": ["2 Si at 2.45 (2.30)", "1 Si at 2.47 (2.30)", "2 Si at 2.60 (2.59)", "1 Ni at 2.63 (2.55)", "2 Ni at 2.64 (2.50)", "1 Ni at 2.64 (2.58)", "1 Ni at 2.65 (2.64)", "1 Ni at 2.72 (2.56)", "2 Ni at 2.75 (2.75)"], "largest move of a host atom, Å": 0.22, "distance from the site's middle, Å": 0.09, "swelling of the crystal at a fixed number of sites, Å³, from the stress": 8.1, "Bader charge, e": 0.45, "host atoms' median Bader charges, e": {"Si": 0.56}}, "search": {"starts": 1}}, {"defect": "W on the Ni site 4c (number 2)", "the added resistivity in the dilute limit, in µΩ·cm per at.%, as a mean over directions": {"r²SCAN": 35.2, "PBEsol": 35.3, "RPBE": 36.0, "LAK": 35.4}, "the methods' range, as % of their mean": 2, "that resistivity along each axis, in r²SCAN": {"a": 29.0, "b": 36.0, "c": 40.4}, "that resistivity from the small cell, in r²SCAN": {"relaxed": 35.6, "with the host's atoms left on their sites": 32.5, "relaxed, with spin–orbit coupling": 36.3}, "the relaxed defect, in r²SCAN": {"nearest atoms' distances from it, Å (and those of their sites in the perfect crystal)": ["1 Si at 2.43 (2.18)", "2 Si at 2.45 (2.35)", "1 Si at 2.46 (2.31)", "2 Ni at 2.60 (2.49)", "1 Si at 2.60 (2.65)", "1 Ni at 2.67 (2.68)", "2 Ni at 2.68 (2.63)", "2 Ni at 2.72 (2.69)", "1 Ni at 2.73 (2.68)"], "largest move of a host atom, Å": 0.29, "distance from the site's middle, Å": 0.12, "swelling of the crystal at a fixed number of sites, Å³, from the stress": 8.0, "Bader charge, e": 0.27, "host atoms' median Bader charges, e": {"Si": 0.56}}, "search": {"starts": 1}}], "where it sits": {"about": "Each place's energy over the lowest one's, in eV, with any host atom that it replaces returned to the crystal. Vibrations are left out, and this doesn't say how much dissolves. The energies depend on the host's chemical potentials, and are given at the two outer bounds, where one of its own point defects costs nothing. A compound that forms a second phase first can stop an eV or more short of either. A functional is left out if those defects lack it, or if in it they would form by themselves. A place that is lowest at both bounds is lowest at any composition, and otherwise these don't settle it.", "at the bound that is rich in Ni": {"on the Si site": {"r²SCAN": 0.0, "PBEsol": 0.0, "RPBE": 0.0}, "on the Ni site 4c (number 1)": {"r²SCAN": 0.29, "PBEsol": 0.35, "RPBE": 0.16}, "on the Ni site 4c (number 2)": {"r²SCAN": 0.86, "PBEsol": 0.85, "RPBE": 0.64}}, "at the bound that is rich in Si": {"on the Si site": {"r²SCAN": 3.06, "PBEsol": 2.91, "RPBE": 2.9}, "on the Ni site 4c (number 1)": {"r²SCAN": 0.0, "PBEsol": 0.0, "RPBE": 0.0}, "on the Ni site 4c (number 2)": {"r²SCAN": 0.56, "PBEsol": 0.5, "RPBE": 0.48}}, "halfway between those": {"on the Si site": {"r²SCAN": 1.38, "PBEsol": 1.28, "RPBE": 1.37}, "on the Ni site 4c (number 1)": {"r²SCAN": 0.0, "PBEsol": 0.0, "RPBE": 0.0}, "on the Ni site 4c (number 2)": {"r²SCAN": 0.56, "PBEsol": 0.5, "RPBE": 0.48}}}, "series": ["The resistivity of W in place of an atom in conductors for wiring", "The resistivity of foreign atoms on the Si site of Ni2Si", "The resistivity of foreign atoms on the Ni site 4c (number 1) of Ni2Si", "The resistivity of foreign atoms on the Ni site 4c (number 2) of Ni2Si"], "structures, in r²SCAN": {"crystal": {"primitive vectors, Å": [[0.0, -3.699, 0.0], [-4.9287, 0.0, 0.0], [0.0, 0.0, -7.0117]], "atoms, Å": ["Si -1.0332 -2.7742 -6.2098", "Si -3.8955 -0.9247 -0.8019", "Si -3.4975 -2.7742 -4.3077", "Si -1.4312 -0.9247 -2.7039", "Ni -0.2097 -2.7742 -1.4455", "Ni -4.719 -0.9247 -5.5661", "Ni -2.6741 -2.7742 -2.0603", "Ni -2.2546 -0.9247 -4.9514", "Ni -0.8422 -2.7742 -3.9257", "Ni -4.0865 -0.9247 -3.086", "Ni -3.3066 -2.7742 -6.5918", "Ni -1.6221 -0.9247 -0.4198"], "supercell, in primitive vectors": [[0, 0, 2], [2, 2, 1], [-2, 2, -1]]}, "W on the Si site": {"place in the crystal, Å": [-1.033, -2.774, -6.21], "nearest atoms, from there": ["W 0.16 0 -0.069", "Ni -2.289 0 -0.382", "Ni 0.126 0 2.365", "Ni -0.632 -1.931 -1.274", "Ni -0.632 1.931 -1.274", "Ni 1.271 -1.981 0.715", "Ni 1.271 1.981 0.715", "Ni -1.185 -1.871 1.232", "Ni -1.185 1.871 1.232", "Ni 0.838 0 -2.401", "Ni 2.665 0 -0.398", "Si 2.376 0 1.882", "Si -2.372 0 1.91", "Si 1.996 -1.846 -1.571", "Si 1.996 1.846 -1.571", "Ni -1.631 0 -2.835", "Si -0.016 -3.74 -0.003", "Si -0.016 3.74 -0.003", "Si -2.9 -1.856 -1.602", "Si -2.9 1.856 -1.602", "Si -0.427 -1.876 3.525", "Si -0.427 1.876 3.525", "Si -0.404 -1.857 -3.546", "Si -0.404 1.857 -3.546", "Ni 1.854 -1.851 3.146", "Ni 1.854 1.851 3.146"]}, "W on the Ni site 4c (number 1)": {"place in the crystal, Å": [-0.21, -2.774, -1.446], "nearest atoms, from there": ["W -0.014 0 0.09", "Si 1.448 -1.883 0.648", "Si 1.448 1.883 0.648", "Si -1.015 0 2.348", "Ni -0.686 0 -2.469", "Si -1.252 -1.861 -1.242", "Si -1.252 1.861 -1.242", "Ni 2.528 0 -0.633", "Ni -2.555 0 -0.593", "Ni -1.586 -1.886 1.051", "Ni -1.586 1.886 1.051", "Ni 1.063 -1.848 -1.634", "Ni 1.063 1.848 -1.634", "Ni 2.024 0 1.898", "Si 1.606 0 -2.846", "Ni 0.413 -1.802 2.794", "Ni 0.413 1.802 2.794", "Ni 0 -3.64 0.045", "Ni 0 3.64 0.045", "Ni -3.233 0 1.857", "Ni 3.667 -1.866 1.03", "Ni 3.667 1.866 1.03", "Si -3.8 -1.869 0.644", "Si -3.8 1.869 0.644", "Si -3.282 0 -2.85", "Si 3.722 -1.853 -1.274", "Si 3.722 1.853 -1.274"]}, "W on the Ni site 4c (number 2)": {"place in the crystal, Å": [-0.842, -2.774, -3.926], "nearest atoms, from there": ["W -0.02 0 -0.116", "Si -0.624 -1.923 1.282", "Si -0.624 1.923 1.282", "Si 2.428 0 -0.341", "Si -0.077 0 -2.546", "Ni 0.65 0 2.473", "Si -2.608 0 -0.355", "Ni -1.417 -1.943 -1.121", "Ni -1.417 1.943 -1.121", "Ni -1.83 0 1.928", "Ni 1.703 -1.875 0.848", "Ni 1.703 1.875 0.848", "Ni 1.073 -1.913 -1.646", "Ni 1.073 1.913 -1.646", "Ni -2.403 0 -2.637", "Ni 2.428 0 -2.672", "Ni 3.097 0 1.915", "Ni 0.012 -3.716 0.006", "Ni 0.012 3.716 0.006", "Ni -3.227 -1.859 0.836", "Ni -3.227 1.859 0.836", "Ni -0.777 -1.863 3.54", "Ni -0.777 1.863 3.54", "Si 1.863 -1.86 3.138", "Si 1.863 1.86 3.138", "Ni -0.767 -1.889 -3.559", "Ni -0.767 1.889 -3.559"]}}, "run_times": ["r²SCAN relaxation of the perfect crystal in our DFT code (12 atoms): 24 s on 8 vCPUs (AMD EPYC).", "r²SCAN relaxations from several starts, without symmetry, in our DFT code, 3 runs (72 atoms): 490 to 931 s each on 16 vCPUs (AMD EPYC, Intel Xeon).", "r²SCAN search for lower electronic states in our DFT code, 3 runs (72 atoms): 1,295 to 1,797 s each on 16 vCPUs (AMD EPYC 9755, Intel Xeon, Intel Xeon 6975P-C).", "PBEsol stresses of the perfect crystal, for its volume, in our DFT code (12 atoms): 58 s on 8 vCPUs (AMD EPYC).", "PBEsol search for lower electronic states in our DFT code, 3 runs (72 atoms): 409 to 1,218 s each on 16 vCPUs (AMD EPYC, Intel Xeon 6975P-C).", "RPBE stresses of the perfect crystal, for its volume, in our DFT code (12 atoms): 58 s on 8 vCPUs (AMD EPYC).", "RPBE search for lower electronic states in our DFT code, in which at least one calculation stopped for want of memory: 462 s on 16 vCPUs (Intel Xeon).", "RPBE search for lower electronic states in our DFT code (72 atoms): 23 s on one H100.", "r²SCAN relaxation in our DFT code, 3 runs (192 atoms): 344 to 933 s each on 16 vCPUs (AMD EPYC, AMD EPYC 9755).", "r²SCAN residual resistivity in our DFT code, 9 runs (72 to 192 atoms): 212 to 1,825 s each on 16 vCPUs (AMD EPYC, Intel Xeon, Intel Xeon 6975P-C).", "PBEsol residual resistivity in our DFT code, 3 runs (192 atoms): 485 to 766 s each on 16 vCPUs (Intel Xeon, Intel Xeon 6975P-C).", "RPBE residual resistivity in our DFT code, 3 runs (192 atoms): 346 to 638 s each on 16 vCPUs (AMD EPYC, Intel Xeon 6975P-C).", "LAK stresses of the perfect crystal, for its volume, in our DFT code (12 atoms): 73 s on 8 vCPUs (AMD EPYC).", "LAK residual resistivity in our DFT code, 3 runs (192 atoms): 335 to 1,097 s each on 16 vCPUs (AMD EPYC, Intel Xeon 6975P-C).", "r²SCAN+SOC residual resistivity in our DFT code, in which at least one calculation stopped for want of memory, 3 runs: 4 to 6 s each on 16 vCPUs (AMD EPYC 9755, Intel Xeon).", "r²SCAN+SOC residual resistivity in our DFT code, 3 runs (72 atoms): 70 to 74 s each on one H100.", "r²SCAN single point on the perfect supercell in our DFT code, 2 runs (72 to 192 atoms): 26 to 31 s each on 16 vCPUs (AMD EPYC).", "PBEsol single point on the perfect supercell in our DFT code (192 atoms): 29 s on 16 vCPUs (AMD EPYC).", "RPBE single point on the perfect supercell in our DFT code (192 atoms): 29 s on 16 vCPUs (AMD EPYC).", "r²SCAN stresses of the perfect crystal, for its volume, in our DFT code (12 atoms): 62 s on 8 vCPUs (AMD EPYC).", "RPBE search for lower electronic states in our DFT code, 2 runs (72 atoms): 556 to 988 s each on 16 vCPUs (Intel Xeon)."]}